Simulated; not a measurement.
{"formula": "Na2CeMnCl8", "space_group": "P2/m", "property": "Bader charges", "method": {"name": "r²SCAN+U+rVV10 (U = 1.7 eV on Mn), with Bader's analysis of the density", "program": "our DFT code", "known_error": "In our tests on over 100 crystals, our DFT code's and VASP's mean charges of an element differed by 0.01 e in the median, and by about 0.3 e at most, in perchlorates, where our DFT code's match a calculation with all the electrons."}, "notes": ["Sites are numbered by element in the order of the structure's list, and are given only where an element's atoms differ by 0.05 e or more.", "A Bader charge is not an oxidation state: in a salt it's usually smaller, and in an alloy it also counts how the atoms share the space.", "Our own script averages the atoms' charges, and gives any maximum of the density on a bond between two like atoms of a non-metal or metalloid to those atoms.", "The remaining notes are on the crystal's structure and ground state.", "In our tests on five chlorides and bromides, the gap in r²SCAN with a U was up to 1.5 eV too narrow.", "r²SCAN+U+rVV10 can choose the wrong magnetic order, or give one to a crystal that really has none."], "caution": "The crystal's structure or ground state is in some doubt; see the notes after the results.", "structure": {"cell": {"a": 6.083, "b": 7.981, "c": 6.39, "beta": 93.16}, "sites": [["Na", "2i", 0, 0.2682, 0], ["Ce", "1g", 0.5, 0, 0.5], ["Mn", "1h", 0.5, 0.5, 0.5], ["Cl", "2m", 0.2435, 0, 0.1601], ["Cl", "2n", 0.2609, 0.5, 0.1908], ["Cl", "4o", 0.2691, 0.2498, 0.6523]], "relaxed_in": "r²SCAN+U+rVV10 (U = 1.7 eV on Mn)", "starting_structure": "a calculated one from the Alexandria database"}, "values": {"mean_charges_e": {"Na": 0.88, "Ce": 2.22, "Mn": 1.47, "Cl": -0.68}, "charges_of_unlike_sites_e": {"Cl1": -0.65, "Cl2": -0.77, "Cl3": -0.66}, "mean_basin_volumes_Å3": {"Na": 9.1, "Ce": 17.8, "Mn": 11.7, "Cl": 32.6}}, "ground_state": {"method": "r²SCAN+U+rVV10", "program": "our DFT code", "energy_above_hull_meV_per_atom": 37, "magnetic_order": "ferromagnetic", "kind_of_order_is_decided_in_this_method": false}, "notes_on_the_results": {"notes": ["The remaining notes are on the crystal's structure and ground state.", "The magnetic order is undecided, since the lowest states are too close to rank with confidence."]}, "run_times": {"this_property": ["Our DFT code, r²SCAN+U+rVV10 single point with Bader charges (12 atoms, 128 k-points, spin-polarised): 23 s on 16 vCPUs (Intel Xeon)."]}}